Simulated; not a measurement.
{"material": "amorphous SiO₂/largely crystalline HfO₂ with an oxide layer of 75% Sc and 25% Ga", "family": "dipole layers between amorphous silica and largely crystalline hafnia", "design": {"dopant": "Ga", "codopant": "Sc", "share": 75}, "added_cations_1e14_per_cm2": {"Ga": 1.81, "Sc": 5.44}, "method": "Learned potentials made this structure. NEP89 quenched the two films, and PET-MAD relaxed them, and then, with every mass set to 25 u, melted the middle of the stack at 5000 K, held it at 3200 K for 4.5 ps, cooled it to 1400 K in 9 ps and then to 100 K, and relaxed it. r²SCAN at 500 eV (PAW, Γ point, dipole correction) then relaxed it for up to 12 steps, towards 0.12 eV/Å. Atoms tagged 0 stayed where the potentials put them, and those tagged 2 moved as one body. The undoped stacks' and crystalline oxides' values were calculated beforehand in the DFT code, with the same PAW files. A threshold shift is the vacuum step of a blank, which is the same stack with a layer of HfO₂, less this stack's.", "check_against_measurements": "This method missed its check: for six elements, differences between mean shifts were 0.32 V off, where 0.25 was allowed and predicting no change gives 0.44. That supports a large change's direction, and not its size. The other quantities are unchecked. No measured shift was compared for Ga. Measured with Sc alone, in other stacks: −0.05 V for a whole film of its oxide, with fixed charge taken out (Adachi et al., ECS Transactions 11(4), 157, 2007).", "limits": "There is no silicon channel, gate metal or fixed charge, and the layer was put at the interface by hand. The potentials have no explicit long-range electrostatics. PET-MAD's energies favour large dipoles more than r²SCAN's do, so it probably exaggerates differences between layers. The slab's free faces can set its gap. The melt's height is fixed by an assumed volume for each oxide, which the added thickness mostly repeats.", "note": "This is one small glass. Its step scatters from glass to glass by 0.6 to 1.2 V, depending on the layer, so only the mean of many is a prediction. A state's shares are as the DFT code divides it among the atoms, and another division would give other shares.", "zero_of_the_shifts": "The blank only adds HfO₂ to HfO₂, which should shift nothing, yet its vacuum step lies 0.26 ± 0.05 V from that of the stack with no layer, for an unknown cause. So the zero of these shifts is unsure by about that much, and those from the blank were mostly more negative than the measured ones. This layer's mean shift is negative from the blank and positive from the stack with no layer, so the calculation doesn't show which way it moves a threshold.", "threshold_shift_of_all_cells_V": {"mean": -0.206, "standard_error": 0.065, "cells": 125, "mean_from_the_stack_with_no_layer": 0.062}, "r2SCAN": {"vacuum_step_hafnia_less_silica_eV": -1.085, "slab_gap_eV": 4.373, "highest_filled_state_shares": {"O": 0.95, "Si": 0.01, "Hf": 0.01, "Sc": 0.02, "Ga": 0.01}, "lowest_empty_state_shares": {"O": 0.39, "Si": 0.0, "Hf": 0.59, "Sc": 0.02, "Ga": 0.0}, "threshold_shift_V": -0.416, "largest_force_left_eV_per_angstrom": 0.115, "dopants": {"Ga": {"effective_coordination_number": 3.9, "oxygen_bond_angstrom": 1.829, "share_of_its_oxygens_on_Si": 0.62, "share_of_its_oxygens_on_Hf": 0.25}, "Sc": {"effective_coordination_number": 4.91, "oxygen_bond_angstrom": 2.088, "share_of_its_oxygens_on_Si": 0.35, "share_of_its_oxygens_on_Hf": 0.61}}, "Si_O_Si_bridges": 41, "oxygens_on_one_Si": 14, "O_O_bonds": 0}, "structure_from_the_learned_potentials": {"cell_angstrom": [10.5, 10.5, 29.0], "elements": "O Si O O O O Si O O O Si O O O Si O O Si O Si O Si O O O Si O Si Si O Si Si O O O O Si O O O O O Si O O O O O Si Si Si Si O O O O O O O O Si O O Si Si Si O O Si O Si O O Hf O Hf Hf Hf Hf O Hf O Hf Hf O O Hf O Hf O Hf O Hf O O Hf O O O Hf O Hf O O O O O O O O O O Hf O O O O O O O O O O O Hf Hf Hf O Hf O O Hf O O O O Hf O Hf O Hf O O O Sc O Sc O O O O O O Sc Sc Ga O Sc O O Sc O O Ga", "tags": "01010000100110100100010101110100001000111101111011010101101111101001001111221122122112121211222211111221222112212122211112221221111212111222212111111111111111111111", "positions_angstrom": [[2.121, 7.28, 5.401], [6.603, 9.715, 9.738], [10.264, 1.556, 8.136], [4.174, 3.867, 14.115], [2.691, 8.242, 7.89], [8.355, 8.876, 6.955], [4.831, 10.38, 6.284], [0.05, 10.174, 6.175], [4.412, 10.253, 16.184], [6.27, 8.581, 8.523], [0.687, 0.964, 6.912], [3.397, 9.029, 12.18], [1.582, 2.746, 9.987], [10.127, 7.461, 5.772], [1.234, 6.588, 11.512], [0.096, 8.623, 8.188], [5.405, 4.219, 6.55], [4.579, 5.984, 10.153], [1.073, 3.748, 7.74], [0.381, 2.865, 8.895], [3.674, 9.359, 5.706], [8.689, 3.784, 10.876], [3.021, 3.514, 5.878], [8.156, 9.681, 10.265], [0.8, 4.905, 5.417], [6.006, 10.133, 16.268], [9.143, 4.537, 14.979], [3.926, 2.561, 13.154], [0.868, 6.426, 5.984], [3.427, 4.826, 10.36], [1.425, 3.586, 6.165], [3.498, 0.993, 8.507], [4.831, 1.484, 5.81], [4.603, 10.494, 7.877], [6.252, 0.856, 9.769], [6.742, 6.724, 6.793], [9.913, 8.779, 6.725], [4.023, 2.496, 8.109], [3.404, 0.005, 9.942], [1.006, 4.981, 11.279], [5.113, 2.139, 12.039], [8.295, 5.335, 11.267], [6.857, 8.356, 7.037], [4.018, 7.524, 10.104], [6.861, 0.993, 16.476], [9.612, 3.614, 9.573], [5.655, 5.823, 11.356], [1.055, 6.288, 7.603], [3.208, 7.838, 13.322], [6.999, 5.584, 12.219], [1.317, 7.613, 8.493], [8.582, 10.295, 11.733], [0.813, 2.128, 5.762], [7.507, 0.972, 12.079], [2.126, 0.716, 7.655], [3.4, 1.306, 14.038], [2.605, 2.994, 12.225], [6.137, 9.443, 6.041], [7.222, 3.103, 10.635], [1.383, 7.284, 10.051], [4.026, 9.102, 10.695], [9.412, 3.15, 12.193], [6.473, 9.195, 15.056], [5.452, 5.758, 7.164], [6.432, 1.772, 11.138], [3.242, 7.932, 6.372], [4.287, 6.706, 6.557], [5.628, 9.248, 10.932], [4.372, 2.923, 6.566], [5.309, 5.519, 8.77], [2.216, 3.928, 10.956], [6.802, 4.275, 13.24], [5.686, 6.811, 18.548], [9.512, 3.084, 19.392], [2.551, 3.327, 21.578], [4.302, 4.741, 22.064], [7.591, 5.779, 18.245], [0.697, 0.42, 18.125], [4.301, 9.988, 22.078], [6.056, 5.853, 21.784], [2.624, 0.091, 15.467], [9.55, 3.323, 21.582], [0.801, 4.738, 22.064], [2.432, 8.538, 19.355], [4.239, 4.478, 19.951], [2.551, 0.601, 21.782], [9.519, 8.348, 19.438], [4.3, 8.614, 23.549], [4.305, 5.461, 18.103], [7.798, 3.365, 23.537], [6.16, 8.556, 19.475], [0.904, 1.945, 19.497], [9.552, 2.072, 23.166], [2.551, 8.575, 21.594], [4.298, 3.369, 23.535], [0.802, 9.986, 22.078], [2.033, 9.445, 17.611], [7.705, 1.963, 19.405], [9.615, 1.766, 17.677], [0.862, 5.752, 18.312], [7.078, 6.705, 13.382], [7.803, 4.739, 22.067], [0.801, 6.173, 23.595], [9.419, 8.031, 14.891], [4.302, 0.93, 23.594], [6.049, 3.328, 21.58], [6.049, 8.576, 21.594], [2.529, 4.121, 17.823], [1.8, 1.387, 16.74], [0.802, 0.928, 23.596], [0.804, 3.367, 23.535], [2.782, 6.737, 18.456], [2.552, 7.32, 23.173], [9.551, 4.344, 17.826], [7.807, 6.172, 23.598], [9.551, 0.596, 21.786], [6.054, 0.601, 21.784], [0.776, 4.465, 19.9], [4.175, 5.435, 16.146], [0.823, 9.802, 19.936], [0.739, 7.288, 19.674], [9.553, 5.851, 21.78], [9.55, 8.572, 21.593], [4.302, 6.174, 23.593], [6.004, 3.009, 19.532], [7.8, 9.986, 22.08], [6.052, 2.076, 23.165], [9.192, 1.984, 14.556], [2.64, 2.986, 19.515], [6.074, 4.261, 17.994], [6.452, 9.423, 17.714], [2.552, 2.077, 23.163], [4.28, 9.294, 19.872], [2.55, 5.853, 21.779], [7.821, 7.256, 19.647], [4.46, 7.161, 14.04], [0.067, 9.023, 13.544], [7.802, 0.927, 23.599], [9.553, 7.319, 23.173], [0.802, 8.614, 23.549], [6.053, 7.322, 23.175], [7.863, 4.464, 19.926], [7.797, 8.613, 23.551], [9.57, 9.68, 17.92], [9.434, 6.269, 15.857], [0.759, 0.202, 14.441], [2.479, 4.34, 15.625], [9.556, 6.82, 17.875], [4.317, 1.954, 19.33], [1.129, 3.153, 14.749], [0.171, 7.456, 12.319], [0.953, 5.58, 16.242], [7.814, 9.775, 19.947], [5.482, 5.607, 14.677], [10.076, 3.071, 16.058], [7.649, 8.233, 14.204], [2.565, 6.605, 12.447], [7.964, 0.465, 18.042], [2.115, 8.587, 14.31], [8.49, 9.14, 12.856], [0.338, 1.852, 13.377], [7.383, 6.145, 16.275], [10.143, 0.178, 12.036], [8.365, 3.425, 13.768]]}, "structure_after_r2SCAN": {"cell_angstrom": [10.5, 10.5, 29.0], "elements": "O Si O O O O Si O O O Si O O O Si O O Si O Si O Si O O O Si O Si Si O Si Si O O O O Si O O O O O Si O O O O O Si Si Si Si O O O O O O O O Si O O Si Si Si O O Si O Si O O Hf O Hf Hf Hf Hf O Hf O Hf Hf O O Hf O Hf O Hf O Hf O O Hf O O O Hf O Hf O O O O O O O O O O Hf O O O O O O O O O O O Hf Hf Hf O Hf O O Hf O O O O Hf O Hf O Hf O O O Sc O Sc O O O O O O Sc Sc Ga O Sc O O Sc O O Ga", "tags": "01010000100110100100010101110100001000111101111011010101101111101001001111221122122112121211222211111221222112212122211112221221111212111222212111111111111111111111", "positions_angstrom": [[2.121, 7.28, 5.401], [6.557, 9.754, 9.688], [10.264, 1.556, 8.136], [4.165, 3.868, 14.014], [2.691, 8.242, 7.89], [8.355, 8.876, 6.955], [4.831, 10.38, 6.284], [0.05, 10.174, 6.175], [4.272, 10.194, 16.057], [6.27, 8.581, 8.523], [0.687, 0.964, 6.912], [3.313, 9.048, 12.113], [1.557, 2.752, 9.992], [10.127, 7.461, 5.772], [1.212, 6.592, 11.507], [0.096, 8.623, 8.188], [5.405, 4.219, 6.55], [4.548, 6.015, 10.122], [1.073, 3.748, 7.74], [0.381, 2.865, 8.895], [3.674, 9.359, 5.706], [8.631, 3.828, 10.744], [3.021, 3.514, 5.878], [8.126, 9.744, 10.138], [0.8, 4.905, 5.417], [5.863, 10.178, 16.054], [9.104, 4.492, 14.801], [3.915, 2.557, 13.084], [0.868, 6.426, 5.984], [3.384, 4.866, 10.312], [1.425, 3.586, 6.165], [3.498, 0.993, 8.507], [4.831, 1.484, 5.81], [4.603, 10.494, 7.877], [6.191, 0.886, 9.687], [6.742, 6.724, 6.793], [9.913, 8.779, 6.725], [4.023, 2.496, 8.109], [3.381, 0.034, 9.927], [0.983, 4.988, 11.277], [5.088, 2.166, 11.947], [8.247, 5.378, 11.117], [6.857, 8.356, 7.037], [4.001, 7.554, 10.065], [6.603, 1.081, 16.385], [9.595, 3.663, 9.474], [5.606, 5.86, 11.329], [1.055, 6.288, 7.603], [3.186, 7.883, 13.287], [6.986, 5.617, 12.117], [1.317, 7.613, 8.493], [8.569, 10.37, 11.587], [0.813, 2.128, 5.762], [7.5, 1.046, 11.953], [2.126, 0.716, 7.655], [3.383, 1.298, 13.945], [2.591, 3.005, 12.168], [6.137, 9.443, 6.041], [7.168, 3.144, 10.487], [1.384, 7.284, 10.048], [4.0, 9.127, 10.663], [9.359, 3.176, 12.044], [6.402, 9.44, 14.738], [5.452, 5.758, 7.164], [6.393, 1.821, 11.031], [3.242, 7.932, 6.372], [4.287, 6.706, 6.557], [5.6, 9.294, 10.905], [4.372, 2.923, 6.566], [5.309, 5.519, 8.77], [2.196, 3.956, 10.926], [6.788, 4.305, 13.116], [5.534, 6.772, 18.286], [9.352, 3.045, 19.13], [2.389, 3.252, 21.284], [4.139, 4.666, 21.77], [7.418, 5.746, 17.994], [0.51, 0.386, 17.896], [4.139, 9.913, 21.784], [5.894, 5.778, 21.49], [2.505, 0.088, 15.347], [9.388, 3.248, 21.288], [0.639, 4.663, 21.77], [2.282, 8.51, 19.07], [4.074, 4.403, 19.663], [2.389, 0.526, 21.488], [9.346, 8.292, 19.147], [4.138, 8.539, 23.255], [4.145, 5.439, 17.848], [7.635, 3.29, 23.243], [5.996, 8.52, 19.18], [0.728, 1.9, 19.271], [9.39, 1.997, 22.872], [2.388, 8.5, 21.3], [4.136, 3.294, 23.241], [0.64, 9.911, 21.784], [1.886, 9.452, 17.335], [7.538, 1.93, 19.177], [9.437, 1.717, 17.454], [0.71, 5.721, 18.033], [7.123, 6.745, 13.256], [7.641, 4.664, 21.773], [0.639, 6.098, 23.301], [9.3, 8.109, 14.758], [4.14, 0.855, 23.3], [5.886, 3.253, 21.286], [5.887, 8.501, 21.3], [2.361, 4.128, 17.519], [1.591, 1.431, 16.559], [0.64, 0.853, 23.302], [0.642, 3.292, 23.241], [2.646, 6.718, 18.228], [2.39, 7.244, 22.879], [9.502, 4.289, 17.561], [7.645, 6.097, 23.304], [9.389, 0.52, 21.492], [5.891, 0.526, 21.49], [0.646, 4.42, 19.622], [4.029, 5.531, 15.914], [0.659, 9.746, 19.658], [0.572, 7.254, 19.367], [9.39, 5.776, 21.486], [9.387, 8.497, 21.299], [4.139, 6.099, 23.299], [5.811, 2.94, 19.223], [7.638, 9.911, 21.786], [5.89, 2.001, 22.871], [9.157, 1.938, 14.367], [2.457, 2.951, 19.204], [5.905, 4.227, 17.715], [6.383, 9.338, 17.401], [2.39, 2.002, 22.869], [4.127, 9.266, 19.577], [2.388, 5.778, 21.485], [7.648, 7.213, 19.39], [4.508, 7.285, 13.936], [-0.013, 9.06, 13.424], [7.64, 0.852, 23.305], [9.391, 7.244, 22.879], [0.64, 8.539, 23.255], [5.891, 7.247, 22.881], [7.717, 4.432, 19.621], [7.635, 8.538, 23.257], [9.416, 9.628, 17.644], [9.317, 6.26, 15.584], [0.716, 0.246, 14.242], [2.378, 4.45, 15.34], [9.35, 6.761, 17.605], [4.126, 1.906, 19.001], [1.078, 3.18, 14.533], [0.111, 7.443, 12.279], [0.837, 5.682, 15.971], [7.652, 9.728, 19.658], [5.493, 5.656, 14.585], [10.052, 2.997, 15.866], [7.545, 8.338, 14.021], [2.521, 6.612, 12.474], [7.81, 0.436, 17.825], [2.07, 8.622, 14.255], [8.458, 9.208, 12.694], [0.33, 1.885, 13.155], [7.182, 6.093, 15.995], [10.134, 0.219, 11.857], [8.307, 3.381, 13.614]]}, "run_times": ["melt and quench of 2 cells with the learned potential PET-MAD, 64 runs (164 atoms): 4,152 to 5,146 s each on 4 vCPUs (AMD EPYC).", "r²SCAN relaxation, 127 runs (164 atoms): 97 to 1,127 s each on 16 vCPUs (AMD EPYC, Intel Xeon).", "HSE06 single point, 4 runs (164 atoms): 407 to 981 s each on 16 vCPUs (AMD EPYC, Intel Xeon)."]}